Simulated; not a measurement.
{"formula": "ZnAl2O4", "space_group": "Fd-3m", "property": "the elastic constants, and the bulk, shear and Young's moduli, in a hybrid", "method": {"name": "small strains in a hybrid, starting from the crystal as relaxed in HSEsol", "program": "dft", "run_in": "HSEsol", "as_run": ["The DFT code strained the relaxed crystal in HSEsol. Its stresses are corrected for a coarse k-mesh by runs of r²SCAN."], "in_general": "The crystal is strained slightly along each independent direction, in the hybrid that relaxed it and its own magnetic order. Each cell's atoms are relaxed on a coarse k-mesh, and r²SCAN's change of stress on a fine one corrects for that, except in a magnetic or correlated insulator, or where a strain nearly closes r²SCAN's gap. The moduli are Hill's means at 0 K. The DFT code relaxes the crystal and each strained cell's atoms, and gives the stresses. Our own scripts combine them and fit the constants."}, "notes": ["The DFT code strained the relaxed crystal in HSEsol. Its stresses are corrected for a coarse k-mesh by runs of r²SCAN."], "values": {"bulk_modulus_in_GPa": 222, "shear_modulus_in_GPa": 113, "Young's_modulus_in_GPa": 291}, "structure": {"origin_choice": 2, "cell": {"a": 8.025}, "sites": [["Zn", "8a", 0.125, 0.125, 0.125], ["Al", "16d", 0.5, 0.5, 0.5], ["O", "32e", 0.264, 0.264, 0.264]], "relaxed_in": "HSEsol", "starting_structure": "a measured one from the Crystallography Open Database"}, "notes_on_the_results": {"notes": ["Elastic constants in GPa (atoms relaxed under strains of about 1%): C₁₁ = 318, C₁₂ = 174, C₄₄ = 153.", "A polycrystal, by Hill's mean: bulk modulus 222 GPa, shear modulus 113 GPa, Young's modulus 291 GPa, Poisson's ratio 0.28.", "Held at the hybrid's lattice and not its own, and with its atoms relaxed, r²SCAN gives a bulk modulus of 231 GPa and a shear modulus of 111 GPa."]}, "run_times": {"this_calculation": ["r²SCAN relaxation in a fixed cell for the elastic constants, 3 runs (14 atoms, 5×5×5 k-mesh): from 9 s (3 steps) to 31 s (6 steps) on 4 vCPUs (AMD EPYC), summing to 62 s.", "HSEsol relaxation in a fixed cell for the elastic constants, 2 runs (14 atoms, 3×3×3 k-mesh, 3 steps): 20 to 33 s each on 16 vCPUs.", "r²SCAN single point for the elastic constants, 4 runs (14 atoms): from 3 s (3×3×3 k-mesh) to 5 s (5×5×5 k-mesh) on 4 vCPUs (AMD EPYC), summing to 16 s.", "Together these used 19 vCPU-minutes."]}}